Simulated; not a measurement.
{"step": "AlH3(N(CH3)3)* → AlH2(N(CH3)3)* + H*", "covered_by": "Cl*, 6 in the cell, or 6.6 a nm²", "face": "CoAl(110)", "about": "Part of a network of reactions for the thermal atomic layer deposition of CoAl on itself. The slab was cut from the crystal at rev-vdW-DF2's lattice (a = 2.839 Å), and is 6.2 Å thick, with its lowest 50% of atoms held and Al and Co outermost. It's the face that NiAl and RhAl have lowest in rev-vdW-DF2, and its surface energy is 5% above that of CoAl's own lowest, (210), at the middle of the film's range of chemical potentials. In rev-vdW-DF2's tests of this slab with Cl, CO and an adatom, a finer k-mesh than the energies' moved an energy of adsorption by up to 0.02 eV (0.8%), a wider cell (where the site was the same) by 0.006 eV (0.3%), and more held layers by 0.04 eV (1.9%), where the percentages are of those energies' mean size. The clean slab has no moment in rev-vdW-DF2, but r²SCAN+rVV10 has a magnetic state that is 41 meV an atom lower, which isn't used.", "method": "Plane-wave PAW DFT in our DFT code. rev-vdW-DF2 made the structures and vibrations, from starts that learned potentials proposed, and r²SCAN+rVV10, optB88-vdW and RPBE are single points on those structures. optB88-vdW is close kin to rev-vdW-DF2, so their agreement shows little. RPBE has no dispersion, so it binds large fragments too weakly, to the slab and to each other. A star marks what is adsorbed. Energies are electronic, with no zero-point energy unless they say so. PET-MAD ran with D3 dispersion. The slab is Al32Co32, with its lowest 32 atoms held, in a cell of 0.91 nm² by 25 Å, with a dipole correction. Its k-mesh is 2×2 shifted for structures and 3×3 shifted for energies, which are extrapolated from a Gaussian smearing of 0.2 eV. Each energy had a search for lower electronic states. rev-vdW-DF2's also tested for a magnet, and the other methods have spin only where it found one. In a bond or a structure the slab's atoms are marked (s) and the layer's (l), and z is from the slab's highest atom under the layer alone. Atoms count as bonded within 1.22 times the sum of their covalent radii plus 0.1 Å, and hollows of different stacking aren't told apart. Wavenumbers are with the slab held still, so by the reduced mass the stretch of a bond to one of its atoms is too low, by up to about half where that atom is much the lighter. The layer is held still too, so the stretch of a heavy atom's bond to one of its light atoms can be several times too low. The layer's copies are spectators, and whatever the equation names is added to them. Every structure has that same count, which stay whole on the slab but are arranged anew, and its energy is taken against the layer alone, as its own search arranged it, which needn't be the lowest way. What is added can squeeze the spectators into the rest of a small cell, which can cost more than on a wide face at this coverage. Only a metal atom that is added, bare or in a complex, may bond to spectators, and not if one of its ligands is their like. Any other bond to one counts as another species, and so as another step. Whether such a layer would form, or last at a process's temperature, isn't tested here. Each reactant and product is at its lowest found, in a cell of its own with the whole layer. But AlH3(N(CH3)3)* was sought by landing the free molecule, so a lower form may lie behind a barrier. A path may pass through such a form, and the values still count from the given one.", "the_layer_alone_in_rev-vdW-DF2": {"copies_by_their_bonds": {"Cl to 2 Al and 1 Co": 2, "Cl to 1 Al and 2 Co": 2, "Cl to 1 Al and 1 Co": 2}}, "search": "The learned potential PET-MAD began 18 scans and 40 guesses with the bonds half made, tried tops in 64 further arrangements of the spectators, and refined the lowest. DFT tried 2 of its lowest paths, and a lower one may exist. Moves between sites, of the spectators too, are taken to be faster than the step.", "known_errors": ["Against 15 barriers of small molecules on Ru, Rh, Ir and NiAl, derived from measurements (three are those of functionals that match molecular beams, one of them RPBE), the mean absolute error was 0.41 eV (46% of the mean size) in rev-vdW-DF2, 0.50 (55%) in r²SCAN+rVV10, 0.35 (39%) in optB88-vdW and 0.16 (18%) in RPBE. On average rev-vdW-DF2 put the 7 from the gas 0.56 eV (77%) too low, the 5 splittings on the surface 0.29 eV (31%) too low and the 3 recombinations 0.28 eV (22%) too high. In rev-vdW-DF2, 29 differences between them of over 0.2 eV (0.87 on average) were 58% off, and 86% had the right sign. So rev-vdW-DF2 missed our pass mark (0.2 eV and 25%, with differences under 50% off and 85% right in sign). RPBE met it. Trends between faces are barely tested. No measured case had a halogen, a precursor or a large ligand, or was on Mo or a silicide.", "In all 26 whole reactions that were checked against tabulated enthalpies (of metal halides, carbonyls and RuO₄), all four methods put the way from the gaseous precursor to the film too far uphill, by a mean 1.6 to 1.9 eV a molecule (47% to 57% of the mean size). Their spread doesn't show this error, and how it's shared among the steps is unknown.", "That check is of clean faces. Among spectators only two values were checked, water's binding among O on Ru and CO's barrier to burning among O on Rh (with 0.44 of a layer, against the measured 0.5), and the mean absolute error was 0.18 eV (20% of the mean size) in rev-vdW-DF2, 0.33 (37%) in r²SCAN+rVV10, 0.18 (21%) in optB88-vdW and 0.27 (30%) in RPBE. These are too few for a pass.", "A lower arrangement may exist. A fragment that is no step's reactant has seldom had such a start.", "Of 161 random states and tops on covered faces, a search twice as long from another seed found one lower by over 0.1 eV for 29 (18%), by 1.12 eV at most, and only a higher one for 25. It found one for 1 of the 2 that had none.", "In 14 random cases with no spin in the narrower cells, VASP's r²SCAN+rVV10 gave the saddles' heights over their two ends within 0.008 eV of this program's on average (1.0% of their mean size), and 0.04 eV at worst."], "outcome": "The top is a saddle that was converged on DFT's forces, with a negative curvature along its mode. DFT relaxations from its two sides gave the structures before and after it. Those could stop at 0.05 eV/Å, so either may be a shelf and no true minimum.", "top_above_the_reactants_eV": {"covered": {"rev-vdW-DF2": 0.19, "r²SCAN+rVV10": 0.16, "optB88-vdW": 0.19, "RPBE": 0.07, "range": "0.12 eV, 79% of their mean size (0.03 eV without RPBE)"}, "clean": {"rev-vdW-DF2": 0.04, "r²SCAN+rVV10": 0.05, "optB88-vdW": 0.05, "RPBE": 0.04}}, "top_above_the_free_molecule_eV": {"covered": {"rev-vdW-DF2": -2.57, "r²SCAN+rVV10": -2.92, "optB88-vdW": -2.54, "RPBE": -1.46, "range": "1.46 eV, 62% of their mean size (0.38 eV without RPBE)", "signs": "agree"}, "clean": {"rev-vdW-DF2": -3.4, "r²SCAN+rVV10": -3.87, "optB88-vdW": -3.24, "RPBE": -2.44}}, "rise_of_the_top_from_the_clean_face_eV": {"rev-vdW-DF2": 0.83, "r²SCAN+rVV10": 0.95, "optB88-vdW": 0.69, "RPBE": 0.98, "range": "0.29 eV, 34% of their mean size (0.26 eV without RPBE)", "signs": "agree"}, "entrance": "PET-MAD pressed the molecule through the layer onto the slab and lifted it off in several ways, and DFT relaxed only the highest point of the lowest one or two, with the height of its centre held and springs that keep its bonds from stretching far, which can raise it. A point whose layer then moved by over 0.8 Å is passed over, so the easiest way in may be lower. It lay 3.4 Å from the slab, and at -0.40 eV against the free molecule in rev-vdW-DF2. So no clear barrier over the gas was seen, but the potential may hide one further in.", "rates": {"about": "By transition-state theory, at kT/h over the highest in free energy of the top and the two sides, with no tunnelling, diffusion or count of equivalent paths. Where two fragments meet, a constant is per site, and is to be multiplied by both coverages. The adsorbate's atoms vibrate harmonically on a rigid slab, with imaginary modes and those under 50 cm⁻¹ raised to that, which understates the entropy of what is loosely bound. They leave out the layer's own vibrations and the entropy of its arrangements. The products apart have no energy here, so no rise to them is counted.", "°C": [200, 300, 400], "forward": {"rev-vdW-DF2_zero_point_change_to_the_top_eV": -0.08, "rev-vdW-DF2_prefactor_over_the_top_at_300_°C_per_s": "7.7e+12", "log10_rate_constant_per_s": {"rev-vdW-DF2": [11.6, 11.9, 12.1], "r²SCAN+rVV10": [11.9, 12.2, 12.3], "optB88-vdW": [11.6, 11.9, 12.1], "RPBE": [12.8, 12.9, 13.0], "range": [1.2, 1.0, 0.9], "range_without_RPBE": [0.3, 0.3, 0.2]}}, "from_the_gas": {"about": "Of an ideal gas that is trapped at every collision, and then either leaves or takes this step, on 15 sites a nm². It assumes a free way to where the path begins, which may be a ready hole in the layer, so the real chance may be orders of magnitude lower.", "collisions_per_site_and_s_at_10_Pa": [8600.0, 7800.0, 7200.0], "log10_chance_per_collision_if_the_way_in_is_free": {"rev-vdW-DF2": [0.0, 0.0, 0.0], "r²SCAN+rVV10": [0.0, 0.0, 0.0], "optB88-vdW": [0.0, 0.0, 0.0], "RPBE": [0.0, 0.0, 0.0], "range": [0.0, 0.0, 0.0], "range_without_RPBE": [0.0, 0.0, 0.0]}}}, "in_rev-vdW-DF2": {"apart": {"AlH3(N(CH3)3)*": "Al to 2 Al and 2 Co; H to 1 Co (×2); H to 1 Al; Al to a spectator's Cl", "H*": "H to 1 Al and 2 Co"}, "along_the_path": {"before": {"eV_against_the_top_on_the_structures_mesh": -0.23, "parting_Al1–H17_Å": 1.77, "bonded": "Al to 2 Al and 2 Co; H to 1 Co (×2); H to 1 Al; Al to a spectator's Cl"}, "top": {"eV_against_the_top_on_the_structures_mesh": 0.0, "parting_Al1–H17_Å": 2.28, "bonded": "Al to 2 Al and 2 Co; H to 1 Co (×2); H to 1 Al; Al to a spectator's Cl"}, "after": {"eV_against_the_top_on_the_structures_mesh": -1.0, "parting_Al1–H17_Å": 3.37, "bonded": "Al to 2 Al and 2 Co; H to 1 Co (×2); H to 2 Al and 1 Co; Al to a spectator's Cl"}}, "at_the_top": {"bonds_to_the_slab_Å": {"Al1–Co(s)": [2.41, 2.42], "Al1–Al(s)": [2.73, 2.86], "H15–Co(s)": [1.55], "H16–Co(s)": [1.56], "H17–Al(s)": [1.65]}, "own_bonds_Å": {"Al1–N6": 2.08, "C2–N6": 1.49, "N6–C7": 1.5, "N6–C11": 1.49, "Al1–H15": 1.85, "Al1–H16": 1.82}, "bader_charge_e": 0.55, "bader_charges_e": {"Al1": 2.16, "C2": 0.28, "N6": -1.13, "C7": 0.27, "C11": 0.26}, "work_function_eV": {"the_layer_alone": 5.31, "with_it": 3.69}, "moment_of_the_cell_μB": 1.11, "wavenumbers_cm-1": "638i 56 67 109 166 180 222 241 283 292 306 354 361 372 420 430 445 521 540 799 951 960 963 1021 1033 1085 1088 1213 1216 1218 1392 1393 1426 1427 1433 1438 1455 1455 1467 1636 1685 1722 2930 2936 2943 3015 3016 3029 3054 3070 3073", "to_the_nearest_spectators_Å": ["Al1–Cl(l) 2.29", "H4–Cl(l) 2.70", "H16–Cl(l) 2.77"], "structure_Å": "Al1 0.00 0.00 1.80; C2 -1.98 1.26 3.75; H3 -2.79 0.67 3.31; H4 -1.88 2.20 3.19; H5 -2.20 1.48 4.80; N6 -0.70 0.49 3.69; C7 -0.91 -0.77 4.47; H8 -1.27 -0.51 5.47; H9 -1.67 -1.38 3.96; H10 0.02 -1.33 4.54; C11 0.36 1.32 4.34; H12 1.31 0.77 4.35; H13 0.48 2.26 3.79; H14 0.05 1.55 5.38; H15 1.03 1.47 1.38; H16 -1.15 -1.32 1.29; H17 -1.97 1.07 1.38; Al(s) -1.47 1.16 -0.19; Al(s) 1.85 -1.28 0.03; Co(s) 1.00 1.08 -0.12; Co(s) -0.65 -1.21 -0.19; Cl(l) 1.72 -1.25 2.66; Cl(l) -1.14 4.28 1.64; Cl(l) -1.30 -4.02 1.86"}}, "doubts": ["Some of these results are doubtful; see the notes after them."], "notes_on_the_results": {"doubts": ["On PET-MAD 21 of 112 starts of AlH3(N(CH3)3)* on the clean face broke up, so it may split as it lands. Its state is only the lowest that stayed whole.", "The top has a moment, but r²SCAN+rVV10 would make the whole slab a magnet. So that method ran without spin, and its energy includes rev-vdW-DF2's change with spin, of -0.04 eV."]}, "run_times": ["a search for a fragment's layers with the learned potential PET-MAD (80 atoms): 1,915 s on 16 vCPUs (AMD EPYC).", "anneals by molecular dynamics, and relaxations with a learned potential, and not DFT (70 atoms): 101 s on one shared H100.", "relaxations with a learned potential, and not DFT (70 atoms): 1 s on one shared H100.", "rev-vdW-DF2 relaxation of a slab in our DFT code, 5 runs (70 atoms): 36 to 94 s each on 16 vCPUs (AMD EPYC).", "rev-vdW-DF2 single point on a slab in our DFT code, with a search for lower electronic states, 5 runs (70 to 87 atoms): 26 to 1,549 s each on 16 vCPUs (AMD EPYC, Intel Xeon).", "a search for a fragment's poses with the learned potential PET-MAD (81 atoms): 1,030 s on 16 vCPUs (AMD EPYC).", "a search for a step's saddles with the learned potential PET-MAD, 2 runs (81 to 87 atoms): 475 to 900 s each on 16 vCPUs (AMD EPYC).", "a search for a fragment's poses among spectators with the learned potential PET-MAD (87 atoms): 612 s on 16 vCPUs (AMD EPYC).", "rev-vdW-DF2 search for a saddle and its ends in our DFT code, with the learned potential PET-MAD choosing the steps (87 atoms): 1,908 s on 16 vCPUs (Intel Xeon).", "r²SCAN+rVV10 single point on a slab in our DFT code, with a search for lower electronic states, 2 runs (70 to 87 atoms): 130 s each on 16 vCPUs (AMD EPYC).", "optB88-vdW single point on a slab in our DFT code, with a search for lower electronic states, 2 runs (70 to 87 atoms): 34 to 349 s each on 16 vCPUs (AMD EPYC).", "RPBE single point on a slab in our DFT code, with a search for lower electronic states, 2 runs (70 to 87 atoms): 25 to 834 s each on 16 vCPUs (AMD EPYC, Intel Xeon).", "rev-vdW-DF2 force constants of an adsorbate by finite differences in our DFT code, 3 runs (87 atoms): 416 to 801 s each on 16 vCPUs (AMD EPYC, Intel Xeon)."]}